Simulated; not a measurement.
{"formula": "Ba2Cd2O2TeSe", "space_group": "P3m1", "property": "lattice thermal conductivity", "of": {"temperature_K": 600}, "method": {"name": "the phonons' Boltzmann equation with three-phonon, four-phonon and isotope scattering, and wave-like tunnelling between branches, on forces from r²SCAN+rVV10", "program": "The DFT code, phono3py 4.13 and FourPhonon 1.3, with our own scripts for the force constants", "known_error": "In our tests near 300 K, some in PBEsol, crystals that were too anharmonic for this method or had imaginary modes came out at 0.3 to 4 times the measured value."}, "notes": ["Te and Se are ordered here on sites with like surroundings, over which a real sample may mix them at random. The conductivity is the ordered model's. Scattering by disorder is left out, so the disordered alloy's may be several times lower, above all where it mixes unlike masses.", "An element's sites are numbered in the order in which the structure lists them.", "Wavevectors q are in the reciprocal axes of the conventional cell.", "The values leave out spin–orbit coupling.", "The remaining notes are on the crystal's structure and ground state.", "The gap of an oxide of Zn, Cd, In or tetravalent Sn in r²SCAN+rVV10 is often half the real one.", "With spin–orbit coupling a gap in r²SCAN+rVV10 is usually too narrow, so it needn't be nearer the real one than the gap without."], "caution": "Some of these results are doubtful; see the notes after them.", "structure": {"cell": {"a": 4.367, "c": 12.776}, "sites": [["Ba", "1a", 0, 0, 0], ["Ba", "1b", "1/3", "2/3", 0.4806], ["Cd", "1c", "2/3", "1/3", 0.2657], ["Cd", "1c", "2/3", "1/3", 0.7859], ["O", "1c", "2/3", "1/3", 0.4317], ["O", "1c", "2/3", "1/3", 0.9519], ["Te", "1a", 0, 0, 0.6909], ["Se", "1b", "1/3", "2/3", 0.1919]], "relaxed_in": "r²SCAN+rVV10", "starting_structure": "a calculated one from the Open Quantum Materials Database"}, "values": {"conductivity_W_per_m_K": null}, "ground_state": {"method": "r²SCAN+rVV10", "program": "dft", "energy_above_hull_meV_per_atom": 4, "magnetic_order": "none"}, "notes_on_the_results": {"notes": ["The conductivity isn't settled, since in displacements as large as thermal motion's at 600 K the cubic forces are 34.3% of the harmonic ones, and we trust force constants of the lattice at rest only up to 30%. Its phonons' widths are on average 4.6% of their frequencies. The fitted force constants give no imaginary phonon.", "The solution itself came to 1.30 W/(m K), as a mean over directions. That and the figures below may be far off, and count as no values. In our tests, crystals that were too anharmonic mostly came out at 0.4 to 0.9 times their measured conductivities, but CuI at 4 times. The force constants were fitted to the forces in 170 randomly displaced supercells, with Born charges found by perturbation theory with r²SCAN.", "By direction, the solution came to 1.54 W/(m K) in the plane of a and b, and 0.83 along c.", "The heat capacity is 1.54 MJ/(m³ K). In displacements as large as classical thermal motion's, the cubic forces are 34% of the harmonic ones. The strongest bonds set that figure, which says little of a loosely held atom. Over all the modes, most of which carry little heat, the phonons' widths are on average 4.6% of their frequencies, and would be 2.9% without four-phonon scattering. Four-phonon collisions make 19% of the scattering of those that carry the heat.", "Half of the heat is carried by phonons below 39 cm⁻¹, and nine tenths below 112, in a spectrum that reaches 509 and whose widest gap runs from 335 to 436. Half is carried by free paths of over 8.5 nm, in modes that hold 2.1% of the heat capacity. Half is carried by phonons that are faster than 1.7 km/s, and half by those that live longer than 5.4 ps. These medians follow whichever modes still carry the heat, so more scattering can raise them.", "By frequency, in steps of 50 cm⁻¹ from zero, the shares of the heat are 61, 26, 6, 1, 0 and 2%, with 4% above 300. By branch, counted from the lowest at each wavevector, the first 6 carry 22, 16, 19, 5, 7 and 3%, and the other 18 together 28%.", "These are the 8 modes with the largest shares of the heat on this mesh of 1,445 wavevectors, each with its number of equivalent wavevectors, its frequency, speed and lifetime, and their joint share: branch 3 at q = (1/17, 0, 0), ×6, 20 cm⁻¹, 3.7 km/s, 35 ps, 5.8%; branch 1 at q = (1/17, 0, 0), ×6, 9 cm⁻¹, 1.7 km/s, 160 ps, 5.7%; branch 3 at q = (1/17, 0, 1/5), ×6, 27 cm⁻¹, 3.6 km/s, 14 ps, 1.9%; branch 3 at q = (0, 1/17, 1/5), ×6, 26 cm⁻¹, 3.5 km/s, 14 ps, 1.8%; branch 2 at q = (1/17, 0, 0), ×6, 11 cm⁻¹, 2.0 km/s, 30 ps, 1.5%; branch 3 at q = (1/17, 1/17, 0), ×6, 33 cm⁻¹, 3.2 km/s, 15 ps, 1.4%; branch 3 at q = (0, 0, 1/5), ×2, 17 cm⁻¹, 3.3 km/s, 28 ps, 1.3%; branch 1 at q = (1/17, 0, 1/5), ×6, 13 cm⁻¹, 1.8 km/s, 36 ps, 1.2%. The modes nearest Γ also stand for the longer waves that the mesh misses, so their shares, and those of the lowest frequencies, depend on the mesh. The four-phonon rates are sampled at random, so the lifetime and share of a mode that is scattered mostly that way can be far off.", "It would be 27% higher without four-phonon scattering, the same with one isotope of each element, and 3% lower by relaxation times, which treat every collision as resisting the flow. Tunnelling between modes gives 8% of it, or 0.11 W/(m K), which is left out of the shares of the heat above. Our own correction for the longest sound waves, which phono3py's mesh samples poorly, gives 9% of the conductivity. In grains of 100 nm, whose walls scatter every phonon, it is 1.06 W/(m K), or 82% as much. That includes 0.11 W/(m K) of tunnelling, which was calculated again with the walls' scattering added to the modes' widths. Of the heat in those grains, tunnelling aside, half is carried below 47 cm⁻¹ and nine tenths below 123, and the lowest three branches carry 48%. With tunnelling, the conductivity within such a grain is 1.25 W/(m K) along a, 1.25 along b and 0.67 along c. Tunnelling isn't calculated again for the mean values without four-phonon scattering and with one isotope of each element, but is held at 0.11 W/(m K).", "By the fitted force constants, the lowest optical mode at Γ is 41 cm⁻¹, moving the atoms mostly perpendicular to c, with 48% of its kinetic energy on Cd (24% on Cd1 and 24% on Cd2), 22% on Te, 16% on Ba (12% on Ba2) and 13% on Se; and the lowest mode of the waves that double the cell, at A, is 25 cm⁻¹, moving the atoms mostly perpendicular to c, with 33% of its kinetic energy on Cd (28% on Cd2), 31% on Ba (31% on Ba1) and 28% on Te. Under 40 cm⁻¹ the fit can be off by tens of cm⁻¹, and can hide a weak instability. A mode can be low because its atoms are heavy, so these shares needn't show which atom is held most loosely.", "At 600 K its phonons are strongly damped. Heat then also shifts their frequencies, which is left out, and can change the value by a third or more.", "A separate calculation of its harmonic spectrum, by frozen waves, found no imaginary mode at its own wavevectors."]}, "run_times": {"this_property": ["Drawing of randomly displaced supercells: 1 s on 4 vCPUs (AMD EPYC).", "r²SCAN+rVV10 single point, 174 runs: from 7 s (32 atoms, 2×2×2 k-mesh) to 54 s (40 atoms, 12 k-points) on 16 vCPUs (Intel Xeon), summing to 50 min.", "r²SCAN DFPT permittivity and Born charges with their ground state (8 atoms, 144 k-points, further k-points of its own for the field's response): 26 s on 16 vCPUs (Intel Xeon).", "phono3py and FourPhonon, phonon Boltzmann transport with three-phonon scattering and randomly sampled four-phonon processes, after a fit of force constants to given forces (8 atoms, 1,445 three-phonon q-points): 5.1 min on 16 vCPUs (AMD EPYC).", "Together these used 15 vCPU-hours."]}}